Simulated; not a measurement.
{"formula": "C9H6CoN8O2", "space_group": "C2", "property": "band gap", "method": {"name": "HSE06, without phonons or spin–orbit coupling", "program": "dft", "known_error": "In our tests on 44 magnetic insulators of 3d metals, HSE06 missed the measured gap, mostly an edge of absorption, by 0.7 eV on average, and was usually too wide."}, "notes": ["Whether the gap is direct is judged in the zone of the magnetic cell, which is twice as large as the crystal's primitive cell and folds its bands.", "Excitations within a partly filled d shell can absorb light far below this gap.", "The remaining notes are on the crystal's structure and ground state.", "r²SCAN+rVV10 can choose the wrong magnetic order, or give one to a crystal that really has none."], "caution": "The crystal's structure or ground state is in some doubt; see the notes after the results.", "values": {"band_gap_eV": 3.31, "gap_type": "indirect", "least_direct_gap_eV": 3.35}, "structure": {"cell": {"a": 15.966, "b": 9.404, "c": 7.512, "beta": 106.04}, "sites": [["Co", "2a", 0, 0.0036, 0], ["Co", "2b", 0, 0.505, 0.5], ["C", "4c", 0.0025, 0.703, 0.1537], ["C", "4c", 0.0029, 0.3048, 0.1542], ["C", "4c", 0.106, 0.973, 0.7079], ["C", "4c", 0.1114, 0.9734, 0.4048], ["C", "4c", 0.1942, 0.3623, 0.8293], ["C", "4c", 0.2079, 0.3152, 0.5337], ["C", "4c", 0.2435, 0.2454, 0.9002], ["C", "4c", 0.2411, 0.7, 0.398], ["C", "4c", 0.2382, 0.7052, 0.9034], ["O", "4c", 0.1315, 0.5119, 0.5871], ["O", "4c", 0.1792, 0.5513, 0.1555], ["N", "2a", 0, 0.2383, 0], ["N", "2a", 0, 0.7703, 0], ["N", "4c", 0.0044, 0.6573, 0.2989], ["N", "4c", 0.005, 0.3505, 0.2996], ["N", "4c", 0.087, 0.0023, 0.843], ["N", "4c", 0.0977, 0.0034, 0.2479], ["N", "4c", 0.1351, 0.931, 0.5736], ["N", "4c", 0.1764, 0.3966, 0.6485], ["N", "4c", 0.2241, 0.6624, 0.2162], ["H", "4c", 0.1696, 0.4335, 0.916], ["H", "4c", 0.1923, 0.3506, 0.3916], ["H", "4c", 0.2227, 0.1124, 0.1104], ["H", "4c", 0.1697, 0.6787, 0.8437], ["H", "4c", 0.2557, 0.7936, 0.8275], ["H", "4c", 0.21, 0.6348, 0.4803]], "relaxed_in": "r²SCAN+rVV10", "starting_structure": "a measured one from the Crystallography Open Database"}, "ground_state": {"method": "r²SCAN+rVV10", "program": "dft", "energy_above_hull_meV_per_atom": 402, "band_gap_eV": 1.48, "magnetic_order": "antiferromagnetic", "kind_of_order_is_decided_in_this_method": false}, "notes_on_the_results": {"notes": ["The remaining notes are on the crystal's structure and ground state.", "Its volume ends 5% smaller than in the measured structure from which it began. The calculation leaves out thermal and zero-point expansion.", "In its magnetic order, a distortion shifts atoms by up to 0.03 Å, which is averaged out in the structure that is given."]}, "run_times": {"this_property": ["HSE06 single point with band energies (104 atoms, 6 k-points, bands at 7 k-points, spin-polarised): 7.6 min on 32 vCPUs (AMD EPYC)."]}}